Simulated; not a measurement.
{"title": "Infrared bands before and after a step. Later ligand exchange, on amorphous SiO₂ with 4.1 OH per nm²: first SiH₃(NiPr₂) binds at O–H and loses NiPr₂ as HNiPr₂; and in this step the grafted group loses H as H₂ to another O–H", "sort": "later ligand exchange", "process": "Steps of this sort occur in a precursor's half-cycle of atomic layer deposition. These molecules and this surface are one of many combinations that were calculated for comparison, and need not be a working process.", "equation": "O–H* + O–SiH₃* → (O)₂SiH₂* + H₂", "notation": "A star marks what is bound to the surface. The atoms before a grafted atom count the surface's hydrogens that its ligands have taken, and it may be bonded to more. NiPr₂ is diisopropylamido.", "surface": "amorphous SiO₂ with 4.1 OH per nm², carrying the product of O–H* + SiH₃(NiPr₂) → O–SiH₃* + HNiPr₂. Its Si atom is bonded to one O of the face's own", "molecules": ["SiH₃(NiPr₂), (diisopropylamino)silane (DIPAS)", "H₂, hydrogen"], "series": [{"series": "on several surfaces: first SiH₃(NiPr₂) binds at X–H and loses NiPr₂ as HNiPr₂; and in this step the grafted group loses H as H₂ to another X–H", "what_changes": "the surface", "here": "amorphous SiO₂ with 4.1 OH per nm²"}], "method": {"structures": "The slab was cut from a glass that the learned potential PET-MAD-S 1.6 quenched from the melt, and that r²SCAN+rVV10 relaxed to zero stress. Its lower part is held, and the cut bonds there are capped with H or OH. That potential chose which silanols to condense, and annealed the top, and r²SCAN+rVV10 then chose among several forms. This is one patch of 1.5 nm² of one glass, whose sites differ from each other and from other patches'. It has strained small rings, and hollows about 5 Å deep. The first exchange was kept to silanols with another Si's within 3.2 Å, so that a second is in reach. A learned potential (or in a few steps a rule) proposed the step's product, and r²SCAN+rVV10 in our DFT code relaxed it and the surface before the step. Lower forms may exist. The periodic cell is 12.05 by 12.04 Å at 91°, with about 10 Å of vacuum along z. For this record each method relaxed all but the 34 held atoms again, in that same cell, by our quasi-Newton optimiser on VASP's forces, to 0.015 eV/Å unless a doubt says otherwise.", "dft": "Plane-wave PAW DFT in VASP 6.6.1, with a cutoff of 520 eV, the Γ point alone, Gaussian smearing of 0.01 eV, a dipole correction, and no spin unless a note says so. A value is r²SCAN+rVV10's unless it names another method.", "vibrations": "Each method's force constants are from central differences of its forces, at ±0.03 Å, or ±0.015 Å for an H on C, N, O, F or another H. Only the atoms whose positions are listed move: the added and the reacting groups, some other groups whose bond to H the step stretches, shortens or turns, and some of the atoms that hold them. The others are held in place, and atoms that a translation of the slab relates share their constants.", "bands": "A band gathers nearby modes with one assignment, and gives their summed intensity and their mean wavenumber, weighted by the intensities of r²SCAN+rVV10's modes. Another method's modes, and those with every moving H replaced by D, are matched by overlap, and left out where that is poor. Modes under 300 cm⁻¹ aren't given, nor the slab's own, nor most that are dark because like groups move out of phase. A band's coupling is the kinetic energy that the held neighbours would have as free masses, as a share of its own. It's stated from 4%, where the band is less sure, and the band is left out from 8%, or from 30% for a ligand's own motion. Some that are given still lie among the slab's own phonons, and would mix with them.", "assignments": "Our code makes the assignments, by each bond's share of the potential energy and the bends' kinetic energies. Shares are rough for bends, and for bonds in a ring or a bridge, so a name with a share under half is unsure too. “On” lists a group's bonded neighbours, and a dash says nothing of a bond's order. Symmetric and antisymmetric compare a bridge's bonds to like atoms, and otherwise the like bonds of the atom that is named first. A skeletal bend changes the directions of the named atom's bonds to heavy atoms. Its share is scaled down above 1100 cm⁻¹, where such motion is mostly recoil. A group is called hydrogen-bonded if its H points towards a C, N, O or F within 2.2 Å, and weakly so within 2.6 Å. Those limits are 2.3 and 2.9 Å for a heavier chalcogen or halogen, and 1.8 and 2.05 Å for a hydride. A force constant is the Cartesian one between the bond's two atoms, along the bond, and not a valence one.", "intensities": "An intensity is the usual double-harmonic one, per mole of cells, for only the named directions of the field. The normal one is from the slope of the whole cell's dipole, so it includes the slab's screening, and is that for a field in the vacuum. That slope is found from the forces in fields of ±0.1 V/Å in PBEsol, and otherwise from the displacements. The in-plane one sums both directions, from PBEsol's Born charges by perturbation theory, with no dipole correction. These are rough on so few k-points, and what their sum misses zero by is taken off the slab's own heavy atoms. ", "anharmonicity": "“With anharmonicity” is an estimate for stretches of H, which takes each bond as a Morse oscillator whose exponent is from DFT's forces at ±0.06 Å, with one exponent for all of a carbon's H. It's rough for hydrogen-bonded groups."}, "known_errors": ["Against 27 measured bands of groups on oxides and nitrides, mostly as powders or films, r²SCAN+rVV10's wavenumbers (with anharmonicity for stretches of H, and otherwise harmonic) are a median 1.5% off, or 27 cm⁻¹, with 11 too high. 25 are within 6%, and the worst is 9% off. Of 24 differences of 20 cm⁻¹ or more between like bands, 19 have the right sign, and their median error is 60%. 2 more measured bands couldn't be matched with a calculated one. 1 hadn't finished, and couldn't turn the verdict. That missed our marks, which were a median of 2.5%, nine in ten within 6%, four signs in five, and differences to 50%.", "Intensities weren't checked on surfaces. In 21 measured bands of 8 small gases, r²SCAN+rVV10's are a median 18% off, and lie between 0.7 and 1.6 times the measured ones, which are themselves unsure by 10 to 20%.", "The former's intensities of over 10 km/mol changed by a median of under 1% (at most 87%).", "The former's intensities of over 10 km/mol changed by a median 3% (at most 25%).", "Wavenumbers are unscaled, and are for this one structure at rest, with its periodic images moving in phase. Overtones, Fermi resonances, line widths, temperature, other conformers and sites, and coupling to groups that are held are all left out."], "before_the_step": {"moving_atoms": "Si₄H₅O₃", "modes_given": "15 of 36", "bands": [{"assignment": "O–H stretch of hydrogen-bonded OH on Si", "at": "O96", "modes": 1, "harmonic_per_cm": {"r²SCAN+rVV10": 3684, "rev-vdW-DF2": 3511, "PBEsol": 3464}, "with_anharmonicity_per_cm": 3479, "harmonic_with_D_per_cm": 2682, "bond_Å": {"r²SCAN+rVV10": 0.968, "rev-vdW-DF2": 0.981, "PBEsol": 0.985}, "force_constant_eV_per_Å2": 46.3, "hydrogen_bond": "2.00 Å from H to O"}, {"assignment": "O–H stretch of hydrogen-bonded OH on Si", "at": "O98", "modes": 1, "harmonic_per_cm": {"r²SCAN+rVV10": 3464, "rev-vdW-DF2": 3315, "PBEsol": 3197}, "with_anharmonicity_per_cm": 3219, "harmonic_with_D_per_cm": 2525, "normal_intensity_km_per_mol": {"r²SCAN+rVV10": 0.0, "rev-vdW-DF2": 0.0, "PBEsol": 0.0}, "bond_Å": {"r²SCAN+rVV10": 0.977, "rev-vdW-DF2": 0.99, "PBEsol": 0.999}, "force_constant_eV_per_Å2": 41.4, "hydrogen_bond": "1.69 Å from H to O"}, {"assignment": "antisymmetric Si–H stretch of SiH₃ on O", "at": "Si101", "modes": 1, "harmonic_per_cm": {"r²SCAN+rVV10": 2260, "rev-vdW-DF2": 2195, "PBEsol": 2191}, "with_anharmonicity_per_cm": 2184, "harmonic_with_D_per_cm": 1634, "normal_intensity_km_per_mol": {"r²SCAN+rVV10": 38, "rev-vdW-DF2": 37, "PBEsol": 39}, "in_plane_intensity_km_per_mol": {"PBEsol": 16}, "bond_Å": {"r²SCAN+rVV10": 1.477, "rev-vdW-DF2": 1.487, "PBEsol": 1.492}, "force_constant_eV_per_Å2": 17.4}, {"assignment": "Si–H stretch of SiH₃ on O", "at": "Si101", "modes": 1, "harmonic_per_cm": {"r²SCAN+rVV10": 2248, "rev-vdW-DF2": 2179, "PBEsol": 2174}, "with_anharmonicity_per_cm": 2173, "harmonic_with_D_per_cm": 1615, "normal_intensity_km_per_mol": {"r²SCAN+rVV10": 3.9, "rev-vdW-DF2": 3.2, "PBEsol": 0.0}, "in_plane_intensity_km_per_mol": {"PBEsol": 56}, "bond_Å": {"r²SCAN+rVV10": 1.478, "rev-vdW-DF2": 1.489, "PBEsol": 1.493}, "force_constant_eV_per_Å2": 17.2}, {"assignment": "Si–H stretch of SiH₃ on O", "at": "Si101", "modes": 1, "harmonic_per_cm": {"r²SCAN+rVV10": 2211, "rev-vdW-DF2": 2147, "PBEsol": 2129}, "with_anharmonicity_per_cm": 2132, "harmonic_with_D_per_cm": 1582, "normal_intensity_km_per_mol": {"r²SCAN+rVV10": 13, "rev-vdW-DF2": 8.3, "PBEsol": 1.3}, "in_plane_intensity_km_per_mol": {"PBEsol": 220}, "bond_Å": {"r²SCAN+rVV10": 1.484, "rev-vdW-DF2": 1.494, "PBEsol": 1.501}, "force_constant_eV_per_Å2": 16.4}, {"assignment": "bend of OH on Si", "at": "O96", "share_percent": 67, "mixed_with": "antisymmetric Si–O stretch of O on two Si (20%)", "modes": 1, "harmonic_per_cm": {"r²SCAN+rVV10": 1107, "rev-vdW-DF2": 1108, "PBEsol": 1131}}, {"assignment": "antisymmetric Si–O stretch of O on two Si", "at": "O100", "share_percent": 62, "modes": 1, "harmonic_per_cm": {"r²SCAN+rVV10": 1076, "rev-vdW-DF2": 1025, "PBEsol": 1028}, "harmonic_with_D_per_cm": 1068, "bond_Å": {"r²SCAN+rVV10": 1.637, "rev-vdW-DF2": 1.654, "PBEsol": 1.652}, "force_constant_eV_per_Å2": 24.1}, {"assignment": "Si–O stretch of OH on Si", "at": "O98", "share_percent": 50, "mixed_with": "bend of OH on Si (26%); motion of the slab's own bonds (21%)", "modes": 1, "harmonic_per_cm": {"r²SCAN+rVV10": 1052, "rev-vdW-DF2": 1033, "PBEsol": 1051}, "harmonic_with_D_per_cm": 1018, "normal_intensity_km_per_mol": {"r²SCAN+rVV10": 1.7, "rev-vdW-DF2": 8.4, "PBEsol": 3.4}, "bond_Å": {"r²SCAN+rVV10": 1.597, "rev-vdW-DF2": 1.609, "PBEsol": 1.604}, "force_constant_eV_per_Å2": 31.9}, {"assignment": "bend of OH on Si", "at": "O98", "share_percent": 42, "mixed_with": "Si–O stretch of OH on Si (39%)", "modes": 1, "harmonic_per_cm": {"r²SCAN+rVV10": 987, "rev-vdW-DF2": 966, "PBEsol": 980}}, {"assignment": "umbrella of SiH₃ on O", "at": "Si101", "share_percent": 70, "modes": 1, "harmonic_per_cm": {"r²SCAN+rVV10": 967, "rev-vdW-DF2": 929, "PBEsol": 918}}, {"assignment": "antisymmetric deformation of SiH₃ on O", "at": "Si101", "modes": 2, "harmonic_per_cm": {"r²SCAN+rVV10": 961, "rev-vdW-DF2": 928, "PBEsol": 908}, "range_per_cm": [952, 972], "by_field_per_cm": {"normal": 953, "in_plane": 962}, "harmonic_with_D_per_cm": 694}, {"assignment": "Si–O stretch of OH on Si", "at": "O96", "modes": 1, "harmonic_per_cm": {"r²SCAN+rVV10": 935, "rev-vdW-DF2": 904, "PBEsol": 908}, "harmonic_with_D_per_cm": 928, "bond_Å": {"r²SCAN+rVV10": 1.629, "rev-vdW-DF2": 1.642, "PBEsol": 1.642}, "force_constant_eV_per_Å2": 26.0}, {"assignment": "rock of SiH₃ on O", "at": "Si101", "share_percent": 62, "coupling_percent": 5, "modes": 2, "harmonic_per_cm": {"r²SCAN+rVV10": 741, "rev-vdW-DF2": 714, "PBEsol": 702}, "range_per_cm": [728, 747], "by_field_per_cm": {"normal": 735, "in_plane": 742}, "harmonic_with_D_per_cm": 557}], "strongest_left_out_for_their_coupling": ["symmetric Si–O stretch of O on two Si", "skeletal bend at SiH₃ on O", "torsion of OH on Si"], "agreement": "rev-vdW-DF2's wavenumbers lie a mean 3.1% below r²SCAN+rVV10's, and it agrees on the order of 22 of 23 pairs of bands 20 to 200 cm⁻¹ apart. PBEsol's wavenumbers lie a mean 3.5% below r²SCAN+rVV10's, and it agrees on the order of 21 of 23 pairs of bands 20 to 200 cm⁻¹ apart."}, "after_the_step": {"moving_atoms": "Si₄H₃O₃", "modes_given": "10 of 30", "bands": [{"assignment": "O–H stretch of hydrogen-bonded OH on Si", "at": "O98", "modes": 1, "harmonic_per_cm": {"r²SCAN+rVV10": 3716, "rev-vdW-DF2": 3534, "PBEsol": 3458}, "with_anharmonicity_per_cm": 3514, "harmonic_with_D_per_cm": 2706, "normal_intensity_km_per_mol": {"r²SCAN+rVV10": 0.2, "rev-vdW-DF2": 0.3, "PBEsol": 0.2}, "bond_Å": {"r²SCAN+rVV10": 0.966, "rev-vdW-DF2": 0.979, "PBEsol": 0.984}, "force_constant_eV_per_Å2": 47.1, "hydrogen_bond": "1.93 Å from H to O"}, {"assignment": "Si–H stretch of SiH₂ on two O", "at": "Si101", "modes": 2, "harmonic_per_cm": {"r²SCAN+rVV10": 2290, "rev-vdW-DF2": 2219, "PBEsol": 2190}, "range_per_cm": [2283, 2293], "by_field_per_cm": {"normal": 2284, "in_plane": 2293}, "with_anharmonicity_per_cm": 2218, "harmonic_with_D_per_cm": 1647, "normal_intensity_km_per_mol": {"r²SCAN+rVV10": 75, "rev-vdW-DF2": 63, "PBEsol": 57}, "in_plane_intensity_km_per_mol": {"PBEsol": 210}, "bond_Å": {"r²SCAN+rVV10": 1.471, "rev-vdW-DF2": 1.482, "PBEsol": 1.489}, "force_constant_eV_per_Å2": 17.6}, {"assignment": "antisymmetric Si–O stretch of O on two Si", "at": "O96 O100", "modes": 1, "harmonic_per_cm": {"r²SCAN+rVV10": 1092, "rev-vdW-DF2": 1048, "PBEsol": 1057}, "harmonic_with_D_per_cm": 1087, "bond_Å": {"r²SCAN+rVV10": 1.628, "rev-vdW-DF2": 1.642, "PBEsol": 1.639}, "force_constant_eV_per_Å2": 25.3}, {"assignment": "antisymmetric Si–O stretch of O on two Si", "at": "O96 O100", "modes": 1, "harmonic_per_cm": {"r²SCAN+rVV10": 1052, "rev-vdW-DF2": 1000, "PBEsol": 1001}, "harmonic_with_D_per_cm": 1029, "bond_Å": {"r²SCAN+rVV10": 1.633, "rev-vdW-DF2": 1.65, "PBEsol": 1.649}, "force_constant_eV_per_Å2": 24.2}, {"assignment": "Si–O stretch of OH on Si", "at": "O98", "share_percent": 54, "mixed_with": "motion of the slab's own bonds (22%); bend of OH on Si (21%)", "modes": 1, "harmonic_per_cm": {"r²SCAN+rVV10": 1010, "rev-vdW-DF2": 996, "PBEsol": 1009}, "harmonic_with_D_per_cm": 974, "normal_intensity_km_per_mol": {"r²SCAN+rVV10": 0.3, "rev-vdW-DF2": 9.4, "PBEsol": 1.2}, "bond_Å": {"r²SCAN+rVV10": 1.609, "rev-vdW-DF2": 1.619, "PBEsol": 1.614}, "force_constant_eV_per_Å2": 29.6}, {"assignment": "scissor of SiH₂ on two O", "at": "Si101", "modes": 1, "harmonic_per_cm": {"r²SCAN+rVV10": 997, "rev-vdW-DF2": 960, "PBEsol": 948}}, {"assignment": "wag of SiH₂ on two O", "at": "Si101", "share_percent": 29, "mixed_with": "bend of OH on Si (20%); antisymmetric Si–O stretch of O on two Si (18%)", "modes": 1, "harmonic_per_cm": {"r²SCAN+rVV10": 942}}, {"assignment": "twist of SiH₂ on two O", "at": "Si101", "share_percent": 47, "mixed_with": "symmetric Si–O stretch of O on two Si (20%); motion of the slab's own bonds (17%)", "coupling_percent": 5, "modes": 1, "harmonic_per_cm": {"r²SCAN+rVV10": 738, "rev-vdW-DF2": 703, "PBEsol": 695}, "harmonic_with_D_per_cm": 538}], "strongest_left_out_for_their_coupling": ["torsion of OH on Si", "symmetric Si–O stretch of O on two Si", "rock of SiH₂ on two O", "skeletal bend at SiH₂ on two O"], "agreement": "rev-vdW-DF2's wavenumbers lie a mean 3.8% below r²SCAN+rVV10's, and it agrees on the order of 5 of 5 pairs of bands 20 to 200 cm⁻¹ apart. PBEsol's wavenumbers lie a mean 4.3% below r²SCAN+rVV10's, and it agrees on the order of 4 of 5 pairs of bands 20 to 200 cm⁻¹ apart."}, "difference_spectrum": {"about": "r²SCAN+rVV10's harmonic spectrum of the moving groups alone, after the step less before, for a field along the normal, with Gaussian lines 20 cm⁻¹ wide at half height. These are its largest peaks above 1150 cm⁻¹ that come from the bands given, each as the km/mol of one line of the same height. A band that only shifts makes a loss beside a gain, though one of the two can be too low or too weak to be listed. Gases aren't included. Nor are any groups that were held, whose intensities can change by as much or more, as an adsorbate screens or turns them.", "peaks": [{"per_cm": 3684, "mostly": "O–H stretch of hydrogen-bonded OH on Si"}, {"per_cm": 2284, "gain": 72, "mostly": "Si–H stretch of SiH₂ on two O"}, {"per_cm": 2258, "mostly": "antisymmetric Si–H stretch of SiH₃ on O"}, {"per_cm": 2211, "loss": 13, "mostly": "Si–H stretch of SiH₃ on O"}], "held_groups": "By PBEsol's forces in fields of ±0.1 V/Å, and with each bond as a local mode, the held bonds' stretches' summed normal intensity goes from 64 to 50 km/mol for 3 O–H."}, "run_times": ["r²SCAN+rVV10 relaxation in VASP, after a rough warm-up in PBEsol, 2 runs (102 to 104 atoms): 943 to 1,206 s each on 32 vCPUs (AMD EPYC).", "r²SCAN+rVV10 force constants and dipole derivatives by finite differences in VASP, after a rough warm-up in PBEsol, 10 runs (102 to 104 atoms): 1,226 to 5,665 s each on 32 vCPUs (AMD EPYC, Intel Xeon).", "rev-vdW-DF2 relaxation in VASP, after a rough warm-up in PBEsol, 2 runs (102 to 104 atoms): 1,898 to 1,912 s each on 16 vCPUs (AMD EPYC).", "rev-vdW-DF2 force constants and dipole derivatives by finite differences in VASP, after a rough warm-up in PBEsol, 9 runs (102 to 104 atoms): 827 to 4,928 s each on 16 vCPUs (AMD EPYC, Intel Xeon).", "PBEsol relaxation in VASP, after a rough warm-up in PBEsol, 2 runs (102 to 104 atoms): 502 to 1,018 s each on 16 vCPUs (AMD EPYC, Intel Xeon).", "PBEsol force constants and dipole derivatives by finite differences in VASP, after a rough warm-up in PBEsol, 9 runs (102 to 104 atoms): 339 to 2,353 s each on 16 vCPUs (AMD EPYC, Intel Xeon).", "PBEsol Born charges by perturbation theory in VASP, after a rough warm-up in PBEsol, 2 runs (102 to 104 atoms): 1,908 to 3,757 s each on 16 vCPUs (AMD EPYC).", "PBEsol forces in two fields along the normal in VASP, after a rough warm-up in PBEsol, 2 runs (102 to 104 atoms): 246 to 371 s each on 16 vCPUs (AMD EPYC, Intel Xeon)."]}